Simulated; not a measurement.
{"formula": "Zr5Fe4Co", "space_group": "P4/mmm", "property": "relaxed structure and formation energy", "method": {"name": "r²SCAN", "program": "dft", "known_error": "On magnetic metals in our tests, it missed measured formation enthalpies by 0.08 eV per atom and volumes by 2% on average. Its competing phases and elements may have used any of our builds. Put on one zero, their energies agreed within 0.13 meV per atom in nine of ten, but about one magnetic run in fifty ended in another state."}, "notes": ["A learned potential took the relaxation's first steps, and DFT finished it. No distortion of lower symmetry was looked for, except any that an order of spins or orbitals brings, so the crystal may be unstable against one.", "The hull is built from a list of measured and predicted phases of these elements, in the same method. Most of those were relaxed by a learned potential and then loosely by DFT, which in a few left the potential's cell as it was.", "In our tests the cohesive energies of 22 transition metals missed by 0.4 eV per atom on average, and a compound carries its elements' errors in proportion.", "The states at the Fermi level are averaged over about 0.1 eV.", "A label such as Zr1 counts that element's sites, in the structure's order.", "The formation energy is relative to ω-Zr (lower in r²SCAN than its usual form), ferromagnetic bcc Fe and ferromagnetic fcc Co (lower in r²SCAN than its usual form).", "Our list of phases has no other structure of this formula, so none was compared.", "r²SCAN puts the magnetic metals Cr, Fe and Co too low in energy beside many of their compounds, so one that has been made can seem unstable, most of all where that element is among its competing phases. In our tests, the formation energies of CoSb, Co₂P, Zr₂Co, HfCo₂, FeGe, FeSi and Cr₃Si lay about 0.1 to 0.2 eV per atom above measured ones, but those of Pt's alloys with Cr or Fe (CrPt₃, FePt, FePt₃ and Fe₃Pt) lay about as far below.", "r²SCAN can give a metal moments that are too large, or that the real one lacks, and can choose the wrong order."], "caution": "Some of these results are doubtful; see the notes after them.", "values": {"formation_energy_eV_per_atom": -0.086, "energy_above_hull_meV_per_atom": 97, "cohesive_energy_eV_per_atom": 5.27, "band_gap_eV": 0.0, "states_at_fermi_level_per_eV_per_atom": 0.51, "unenhanced_sommerfeld_coefficient_mJ_per_K2_per_mol_of_atoms": 1.19, "density_g_per_cm3": 7.57, "volume_Å3_per_atom": 16.21, "magnetic_order": "antiferromagnetic", "kind_of_order_is_decided_in_this_method": false, "net_moment_μB_per_formula_unit": 0.0, "dimensions_of_bonding": 3, "is_polar": false, "nearest_neighbours_Å": {"Zr–Fe": 2.74, "Zr–Co": 2.78}, "neighbours": {"Zr1": "8 Fe at 2.76 Å and 6 Zr (4 at 3.18 and 2 at 3.19 Å)", "Zr2": "8 Fe (4 at 2.75 and 4 at 2.78 Å) and 6 Zr (4 at 3.18 and 2 at 3.19 Å)", "Zr3": "4 Fe at 2.74 Å, 4 Co at 2.78 Å and 6 Zr (4 at 3.18, 1 at 3.19 and 1 at 3.27 Å)", "Fe1": "8 Zr (4 at 2.75 and 4 at 2.76 Å) and 6 Fe (4 at 3.18 and 2 at 3.21 Å)", "Fe2": "8 Zr (4 at 2.74 and 4 at 2.78 Å), 5 Fe (4 at 3.18 and 1 at 3.21 Å) and 1 Co at 3.20 Å", "Co": "8 Zr at 2.78 Å, 4 Co at 3.18 Å and 2 Fe at 3.20 Å"}, "lowest_mixture_of_other_formulas": [{"formula": "ZrFe2", "space_group": "Fd-3m", "share_of_atoms": 0.6, "formation_energy_eV_per_atom": -0.199, "structure_is_from": "the Materials Project"}, {"formula": "ZrCo", "space_group": "Pm-3m", "share_of_atoms": 0.2, "formation_energy_eV_per_atom": -0.318, "structure_is_from": "the Materials Project"}, {"formula": "Zr", "share_of_atoms": 0.2}], "energy_above_that_mixture_meV_per_atom": 97}, "structure": {"cell": {"a": 3.179, "c": 16.032}, "sites": [["Zr", "1a", 0, 0, 0], ["Zr", "2g", 0, 0, 0.199], ["Zr", "2g", 0, 0, 0.3979], ["Fe", "2h", 0.5, 0.5, 0.1002], ["Fe", "2h", 0.5, 0.5, 0.3005], ["Co", "1d", 0.5, 0.5, 0.5]], "relaxed_in": "r²SCAN", "before_relaxation": {"source": "a calculated one from the Alexandria database", "space_group": "P4/mmm", "cell": {"a": 3.18, "c": 15.875}, "sites": [["Zr", "1a", 0, 0, 0], ["Zr", "2g", 0, 0, 0.2003], ["Zr", "2g", 0, 0, 0.3995], ["Fe", "2h", 0.5, 0.5, 0.1], ["Fe", "2h", 0.5, 0.5, 0.3013], ["Co", "1d", 0.5, 0.5, 0.5]]}}, "notes_on_the_results": {"notes": ["The magnetic order is undecided, since the lowest states are too close to rank with confidence.", "In its magnetic order, a distortion strains the crystal by up to 0.9%, which is averaged out in the structure that is given."]}, "run_times": {"relaxation_and_ground_state": ["The learned potential PET-OMat, first guess at the structure, which DFT may not use (10 atoms): 11 s on 4 vCPUs (AMD EPYC).", "r²SCAN single point, 3 runs (10 atoms, spin-polarised): from 24 s (50 k-points) to 78 s (288 k-points, light settings) on 4 vCPUs (AMD EPYC), summing to 2.7 min.", "r²SCAN relaxation, 6 runs (spin-polarised): from 19 s (10 atoms, 512 k-points, 4 steps) to 50 s (20 atoms, 120 k-points, 6 steps) on 16 vCPUs (AMD EPYC), summing to 3.4 min.", "r²SCAN single point, 13 runs (10 atoms): from 10 s (288 k-points, light settings) to 64 s (512 k-points, spin-polarised) on 4 vCPUs (AMD EPYC), summing to 6.4 min.", "r²SCAN single point, 26 runs (spin-polarised): from 13 s (20 atoms, 144 k-points, light settings) to 68 s (40 atoms, 108 k-points, light settings) on 16 vCPUs, summing to 12 min.", "r²SCAN single point with band energies (20 atoms, 256 k-points, bands at 158 k-points, spin-polarised): 96 s on 16 vCPUs (AMD EPYC).", "Together these used 5.3 vCPU-hours."]}}